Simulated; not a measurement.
{"formula": "Mn2TiS4", "space_group": "Cm", "property": "lattice thermal conductivity", "of": {"temperature_K": 600}, "method": {"name": "the phonons' Boltzmann equation with three-phonon, four-phonon and isotope scattering but none by electrons or spins, and wave-like tunnelling between branches, on forces from r²SCAN", "program": "The DFT code, phono3py 4.13 and FourPhonon 1.3, with our own scripts for the force constants", "known_error": "In our tests near 300 K, some in PBEsol, crystals that were too anharmonic for this method or had imaginary modes came out at 0.3 to 4 times the measured value."}, "notes": ["The crystal is taken as perfectly ordered, and any mixing of its elements on one kind of site, as in a solid solution, would usually lower the conductivity, and greatly if their masses differ widely.", "An element's sites are numbered in the order in which the structure lists them.", "The supercells' electrons are smeared by 0.2 eV, which weakens any anomaly that comes from the Fermi surface.", "Wavevectors q are in the reciprocal axes of the conventional cell.", "The remaining notes are on the crystal's structure and ground state.", "r²SCAN can give a metal moments that are too large, or that the real one lacks, and can choose the wrong order."], "caution": "Some of these results are doubtful; see the notes after them.", "values": {"conductivity_W_per_m_K": null}, "structure": {"cell": {"a": 13.14, "b": 3.52, "c": 6.229, "beta": 117.42}, "sites": [["Mn", "2a", 0, 0, 0], ["Mn", "2a", 0.2598, 0, 0.2814], ["Ti", "2a", 0.5277, 0, 0.5589], ["S", "2a", 0.1451, 0, 0.8146], ["S", "2a", 0.3934, 0, 0.7144], ["S", "2a", 0.6304, 0, 0.3027], ["S", "2a", 0.901, 0, 0.2606]], "relaxed_in": "r²SCAN", "starting_structure": "a calculated one, made by putting other elements into a structure from the Materials Project or the Crystallography Open Database and relaxing it with the learned potential PET-OMat"}, "ground_state": {"method": "r²SCAN", "program": "dft", "energy_above_hull_meV_per_atom": 45, "magnetic_order": "ferrimagnetic"}, "notes_on_the_results": {"notes": ["The conductivity isn't settled, since at 600 K the calculated widths of its phonons are on average 10.3% of their frequencies, and we trust this perturbation theory only up to 8%. The fitted force constants give no imaginary phonon.", "The solution itself came to 1.07 W/(m K), as a mean over directions. That and the figures below may be far off, and count as no values. In our tests, crystals that were too anharmonic mostly came out at 0.4 to 0.9 times their measured conductivities, but CuI at 4 times. The force constants were fitted to the forces in 206 randomly displaced supercells, without the long-range forces of Born charges, which need a gap.", "By direction, the solution came to 0.84 W/(m K) along a, 1.47 along b and 0.86 along c, and its principal values are 0.83, 0.91 and 1.47. The lowest lies 25° from a.", "The forces are those of the ferrimagnetic state that was calculated, at 0 K. Heat that the spins carry is left out, and so is their scattering of phonons. That scattering would lower the lattice's part, above all where the spins are disordered. In r²SCAN the crystal has no gap, or one of under 0.1 eV. Heat that electrons carry, which is most of a good metal's, is left out, and so is their scattering of phonons. In our test, InAs, InSb and black phosphorus, whose calculated gaps are under 0.1 eV, came within 13% of their measured conductivities. Cu, TiC and θ-TaN came within 15% of the lattice's part in published calculations that have that scattering, but W was 4 times as high. Al was about 2 to 3.5 times as high as published even without it. TiN, HfN, TaC and NbC, which were checked for their high values, were 4 to 9 times as high as published lattice parts.", "The heat capacity is 2.22 MJ/(m³ K). In displacements as large as classical thermal motion's, the cubic forces are 29% of the harmonic ones. The strongest bonds set that figure, which says little of a loosely held atom. Over all the modes, most of which carry little heat, the phonons' widths are on average 10.3% of their frequencies. Four-phonon collisions make 13% of the scattering of those that carry the heat.", "Half of the heat is carried by phonons below 54 cm⁻¹, and nine tenths below 148, in a spectrum that reaches 368. Half is carried by free paths of over 6.3 nm, in modes that hold 0.73% of the heat capacity. Half is carried by phonons that are faster than 2.7 km/s, and half by those that live longer than 2.0 ps. These medians follow whichever modes still carry the heat, so more scattering can raise them.", "By frequency, in steps of 25 cm⁻¹ from zero, the shares of the heat are 11, 36, 21, 10, 5, 7, 3, 1 and 1%, with 4% above 225. By branch, counted from the lowest at each wavevector, the first 6 carry 21, 29, 28, 2, 2 and 5%, and the other 15 together 13%.", "These are the 8 modes with the largest shares of the heat on this mesh of 1,530 wavevectors, each with its number of equivalent wavevectors, its frequency, speed and lifetime, and their joint share: branch 3 at q = (1/5, 0, 0), ×2, 30 cm⁻¹, 5.1 km/s, 16 ps, 4.2%; branch 3 at q = (0, 1/17, 0), ×2, 33 cm⁻¹, 5.6 km/s, 9.6 ps, 3.0%; branch 3 at q = (0, 0, 1/9), ×2, 36 cm⁻¹, 5.2 km/s, 7.1 ps, 2.1%; branch 2 at q = (1/5, 1/17, 0), ×4, 26 cm⁻¹, 3.2 km/s, 11 ps, 2.0%; branch 3 at q = (1/5, 1/17, 0), ×4, 41 cm⁻¹, 5.0 km/s, 4.2 ps, 1.8%; branch 2 at q = (1/5, 0, −1/9), ×2, 19 cm⁻¹, 2.9 km/s, 20 ps, 1.8%; branch 3 at q = (1/5, 1/17, −1/9), ×4, 44 cm⁻¹, 5.0 km/s, 3.9 ps, 1.8%; branch 3 at q = (0, 1/17, 1/9), ×4, 46 cm⁻¹, 5.0 km/s, 3.7 ps, 1.7%. The modes nearest Γ also stand for the longer waves that the mesh misses, so their shares, and those of the lowest frequencies, depend on the mesh.", "It would be 11% higher without four-phonon scattering, the same with one isotope of each element, and 1% lower by relaxation times, which treat every collision as resisting the flow. Tunnelling between modes gives 30% of it, or 0.33 W/(m K), which is left out of the shares of the heat above. Our own correction for the longest sound waves, which phono3py's mesh samples poorly, gives 9% of the conductivity. In grains of 100 nm, whose walls scatter every phonon, it is 0.97 W/(m K), or 91% as much. That includes 0.33 W/(m K) of tunnelling, which was calculated again with the walls' scattering added to the modes' widths. Of the heat in those grains, tunnelling aside, half is carried below 60 cm⁻¹ and nine tenths below 156, and the lowest three branches carry 75%. With tunnelling, the conductivity within such a grain is 0.74 W/(m K) along a, 1.37 along b and 0.78 along c. Tunnelling isn't calculated again for the mean values without four-phonon scattering and with one isotope of each element, but is held at 0.33 W/(m K).", "By the fitted force constants, the lowest optical mode at Γ is 94 cm⁻¹, moving the atoms mostly along b, with 47% of its kinetic energy on Ti, 42% on Mn (42% on Mn2) and 11% on S; and the lowest mode of the waves that double the cell, at the zone-boundary point q = (1, 0, 0), is 56 cm⁻¹, moving the atoms mostly along b, with 37% of its kinetic energy on Mn (32% on Mn1), 36% on S (13% on S2 and 11% on S1) and 26% on Ti. A mode can be low because its atoms are heavy, so these shares needn't show which atom is held most loosely.", "At 600 K its phonons are strongly damped. Heat then also shifts their frequencies, which is left out, and can change the value by a third or more.", "A separate calculation of its harmonic spectrum, by frozen waves, found no imaginary mode at its own wavevectors.", "The remaining notes are on the crystal's structure and ground state.", "The crystal's relaxation moved far from the starting structure.", "Its opposed Mn moments are equal, as in an antiferromagnet, and it counts as ferrimagnetic only because no symmetry relates their sites.", "The ground state's bands, in r²SCAN, touch or overlap only slightly, and that functional can close a real gap."]}, "run_times": {"this_property": ["Drawing of randomly displaced supercells: 2 s on 4 vCPUs (AMD EPYC).", "r²SCAN single point, 210 runs (spin-polarised): from 14 s (21 atoms, 48 k-points) to 76 s (35 atoms, 36 k-points) on 16 vCPUs, summing to 1.7 h.", "phono3py and FourPhonon, phonon Boltzmann transport with three-phonon scattering and randomly sampled four-phonon processes, after a fit of force constants to given forces (7 atoms, 1,530 three-phonon q-points): 6.0 min on 16 vCPUs (AMD EPYC).", "Together these used 28 vCPU-hours."]}}